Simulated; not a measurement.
{"formula": "Ca2Ni", "space_group": "Pnma", "property": "one free layer's structure and bands, and the energy to peel it off the crystal", "method": {"name": "r²SCAN+rVV10", "program": "dft", "known_error": "Layers with moments or a Hubbard U are all but untested against measurement, and in our tests of r²SCAN+rVV10 on others its exfoliation energies lay within the wide scatter of measurements for three crystals and 35% under the one measurement for a fourth, and of gapless layers only graphene has been compared, whose work function it put 0.3 eV too low."}, "notes": ["The layer's values leave out spin–orbit coupling.", "r²SCAN can give a metal moments that the real one lacks, so the layer's may be false, and so may the bands that it has with them.", "The layer was relaxed with about 14 Å of vacuum between its images, keeping its symmetry, and wasn't tested for distortions or unstable vibrations. Its cell is converged to about 0.3% by its stress, with any steps made between relaxations in fixed cells.", "The space group and the ground state are the bulk crystal's, as are the sizes of the errors in the later notes, though their warnings about the method hold for the layer too."], "caution": "Some of these results are doubtful; see the notes after them.", "values": {"exfoliation_energy_meV_per_Å2": 60.6, "exfoliation_energy_meV_per_atom": 239, "layer_band_gap_eV": 0.0, "layer_states_at_fermi_level_per_eV_per_atom": 0.47, "layer_work_function_eV": 2.99, "layer_magnetic_order": "ferromagnetic", "layer_net_moment_μB_per_formula_unit": 0.11, "layer_thickness_between_outermost_nuclei_Å": 4.59, "layer_strain_when_freed_percent": {"least": -2.8, "greatest": 2.5}, "layer_spacing_in_the_crystal_Å": 7.25, "shortest_contact_between_layers_Å": 3.95}, "structure": {"free_layer": {"layer_group_in_its_standard_setting": "p2_1/m11", "cell": {"a": 4.07, "b": 5.791, "gamma": 90.0}, "columns": ["element", "x", "y", "height_Å"], "atoms": [["Ca", 0.25, 0.8737, -2.295], ["Ca", 0.75, 0.366, -1.183], ["Ca", 0.25, 0.634, 1.183], ["Ca", 0.75, 0.1263, 2.295], ["Ni", 0.75, 0.899, -0.251], ["Ni", 0.25, 0.101, 0.251]], "relaxed_in": "r²SCAN+rVV10"}, "bulk_crystal": {"cell": {"a": 5.958, "b": 3.97, "c": 14.505}, "sites": [["Ca", "4c", 0.1287, 0.25, 0.1608], ["Ca", "4c", 0.364, 0.25, 0.9129], ["Ni", "4c", 0.4047, 0.25, 0.5131]], "relaxed_in": "r²SCAN+rVV10", "starting_structure": "a calculated one from the Open Quantum Materials Database"}}, "ground_state": {"method": "r²SCAN+rVV10", "program": "dft", "energy_above_hull_meV_per_atom": 9, "magnetic_order": "none"}, "notes_on_the_results": {"notes": ["Those differ slightly, which adds to the error of any difference between the runs, and can by itself fail a check.", "Unlike the crystal, the free layer has moments, from a start with parallel spins, which alone was tried.", "The shortest contact between the crystal's layers is Ca–Ca, which may be partly a chemical bond, unlike those in the van der Waals crystals of our tests."]}, "run_times": {"this_property": ["r²SCAN+rVV10 single point, 6 runs (12 atoms, 700 k-points): 21 to 97 s each on 16 vCPUs, summing to 4.5 min.", "r²SCAN+rVV10 single point (6 atoms, 140 k-points, cell with vacuum): 51 s on 4 vCPUs (AMD EPYC).", "r²SCAN+rVV10 single point, 3 runs (6 atoms, 140 k-points, spin-polarised, cell with vacuum): 68 to 85 s each on 16 vCPUs (AMD EPYC), summing to 3.7 min.", "r²SCAN+rVV10 relaxation in a fixed cell, 5 runs (6 atoms, 140 k-points, spin-polarised, cell with vacuum): from 2.2 min (3 steps) to 3.8 min (5 steps) on 16 vCPUs (AMD EPYC), summing to 14 min.", "r²SCAN+rVV10 single point with band energies (6 atoms, 140 k-points, bands at 157 k-points, spin-polarised, cell with vacuum): 57 s on 16 vCPUs (AMD EPYC).", "Together these used 6.3 vCPU-hours."]}}